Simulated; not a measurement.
{"formula": "Sr5Cu2N4", "space_group": "P4/ncc", "property": "electric field gradients and quadrupole couplings", "method": {"name": "r²SCAN", "program": "dft", "known_error": "In our tests on 74 crystals, 83 quadrupole couplings of various elements lay typically 10% from the measured ones, and within 25% four times in five, though small ones can be far off."}, "notes": ["The gradients are for atoms at rest. Vzz is the tensor's principal value of largest size. A coupling is the size of eQVzz/h, for the isotope's tabulated quadrupole moment Q (Stone, IAEA, INDC(NDS)-0833, 2021). A site's number counts its element's sites in the structure's order."], "caution": "The crystal's structure or ground state is in some doubt; see the notes after the results.", "structure": {"origin_choice": 2, "cell": {"a": 8.604, "c": 12.569}, "sites": [["Sr", "4c", 0.25, 0.25, 0.1453], ["Sr", "16g", 0.0765, 0.6329, 0.0942], ["Cu", "8f", 0.0923, 0.9077, 0.25], ["N", "16g", 0.0504, 0.6402, 0.8907]], "relaxed_in": "r²SCAN", "starting_structure": "a guess, made by putting other elements into another crystal's structure, and relaxing or resizing it with learned potentials"}, "values": {"sites": {"Sr1": {"Vzz_1e21_V_per_m2": 17.2, "asymmetry": 0.0, "isotope": "87Sr", "quadrupole_coupling_size_MHz": 127, "highest_NQR_line_MHz": 21.2}, "Sr2": {"Vzz_1e21_V_per_m2": -9.68, "asymmetry": 0.52, "isotope": "87Sr", "quadrupole_coupling_size_MHz": 71.4, "highest_NQR_line_MHz": 11.6}, "Cu": {"Vzz_1e21_V_per_m2": -12.8, "asymmetry": 0.08, "Vzz_axis": "towards a neighbouring N", "isotope": "63Cu", "quadrupole_coupling_size_MHz": 68.2, "highest_NQR_line_MHz": 34.1}, "N": {"Vzz_1e21_V_per_m2": -2.18, "asymmetry": 0.43, "isotope": "14N", "quadrupole_coupling_size_MHz": 1.08, "highest_NQR_line_MHz": 0.926}}}, "ground_state": {"method": "r²SCAN", "program": "dft", "energy_above_hull_meV_per_atom": 9, "magnetic_order": "none"}, "notes_on_the_results": {"notes": ["Among the atoms of Cu, Vzz lies along 4 different directions.", "By Löwdin's projections, Cu's d orbitals hold 9.55 electrons, and dxy + dx²−y² − (dxz + dyz)/2 − dz² is +0.29, with z along the axis of Vzz. These counts move charge from anions to cations, so they compare only between sites with like neighbours, and to about 0.03 electron. A positive imbalance makes Vzz more positive, but uneven p orbitals, which aren't counted, often outweigh it.", "The remaining notes are on the crystal's structure and ground state.", "In r²SCAN, a gap as narrow as this crystal's is often half the real one, or less."]}, "run_times": {"this_property": ["r²SCAN single point with electric field gradients (44 atoms, 36 k-points): 17 s on 16 vCPUs (AMD EPYC).", "r²SCAN single point (44 atoms, 36 k-points): 26 s on 16 vCPUs (AMD EPYC).", "Together these used 11 vCPU-minutes."]}}